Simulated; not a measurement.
{"formula": "SnTe", "space_group": "Fm-3m", "property": "a U for most anions' p and metals' d shells, and the gap", "method": {"name": "ACBN0, starting from the crystal as relaxed in r²SCAN", "program": "Octopus 16.4; Quantum ESPRESSO 7.5", "run_in": "PBEsol+U by ACBN0", "as_run": ["Octopus calculated a U, less its J, for each shell below, from its own orbitals and occupations by ACBN0, self-consistently in PBEsol, without spin or spin–orbit coupling and with no atom moved."], "by_quantity": ["band gap: PBEsol with ACBN0's U's"], "in_general": "ACBN0 gives most anions' p shells and most metals' filled or filling d shells a U, from their Hartree–Fock energy, self-consistently in PBEsol without spin–orbit coupling. Its orbitals aren't orthogonalised, which can change gaps by 1 eV. A magnet starts from its ground state's order, and its orbitals' states aren't searched. On 67 crystals, four magnetic, our tests missed measured gaps by 0.5 eV on average, and by up to 2.4. Octopus calculates the U's and the bands, and Quantum ESPRESSO checks the gap with the same U's. Our own scripts read the gaps from them."}, "notes": ["Octopus calculated a U, less its J, for each shell below, from its own orbitals and occupations by ACBN0, self-consistently in PBEsol, without spin or spin–orbit coupling and with no atom moved.", "Hubbard U: Sn 4d 17.17 and Te 5p 2.82 eV. No other shell gets one. A state counts towards a U by its share on that shell, so the U is smaller, often by half, where the shell's band mixes with another.", "The band edges were sought on the k-mesh, and at the ground state's own edges and nearest valleys."], "structure": {"cell": {"a": 6.37}, "sites": [["Sn", "4a", 0, 0, 0], ["Te", "4b", 0.5, 0.5, 0.5]], "relaxed_in": "r²SCAN", "starting_structure": "a measured one from the Crystallography Open Database"}, "values": {"band_gap_by_ACBN0_in_eV": 0.4, "mean_U_of_the_most_electronegative_anion's_p_shell_by_ACBN0_in_eV": 2.8}, "notes_on_the_results": {"notes": ["Band gap: those U's give 0.40 eV (Quantum ESPRESSO, which checks it, gives 0.40 eV). It is direct. In plain PBEsol, on the same structure, there is no gap."]}, "run_times": {"this_calculation": ["Octopus, PBEsol ACBN0 self-consistent DFT+U ground state with a second run without U (2 atoms, 4×4×4 k-mesh, 28×28×28 real-space grid): 2.4 min on 16 vCPUs (AMD EPYC)."]}}